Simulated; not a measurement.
{"formula": "RbAgPtCl6", "space_group": "P312", "property": "orbital make-up of the electronic states", "method": {"name": "r²SCAN+rVV10, with Löwdin's projections of the states", "program": "our DFT code", "known_error": "In our tests on 61 crystals, our DFT code and VASP agreed within 0.05 eV on a centre and 1 point on a share nine times in ten, but another choice of orbitals often changes a share by 10 to 60% of itself, and typically moves a centre by 0.1 eV, or by 0.3 for an early metal's d and 0.7 for a metal's p."}, "notes": ["Our DFT code projects the states on free atoms' orbitals, made orthogonal by Löwdin's method, and our own script averages over energy, so counts and shares are approximate.", "A shell's centre is the mean energy of the middle 80% of its filled states, over all its element's atoms, and its marks are the means around their 10% and 90% points. Its count includes its share of the bonds, so a formally empty shell has one too.", "Energies are from the valence-band top, and states are counted down to −12 eV, or −17 for Rb 4p and Cl 3p. A shell may have gaps between its marks, so its centre is a mean and needn't be a level. Weight in a distant band can pull a mark far out, and the centre too.", "The shares of the highest filled and the lowest empty state are means over any states that are degenerate with them. Those within 0.3 eV can differ, since a flatter band nearby can outweigh that state.", "The rest of the states lies in shells that aren't named, such as most elements' outer s, or in no orbital, as between the atoms. Most metals' empty p shells aren't projected on, so their neighbours' counts and shares take in part of that weight.", "These states are calculated without spin–orbit coupling, which would split Pt 5d and Rb 4p.", "The remaining notes are on the crystal's structure and ground state.", "r²SCAN+rVV10 puts Cu's and Ag's filled d levels too high, so such a compound's gap is typically 1 to 2 eV too narrow, and can close."], "structure": {"cell": {"a": 6.709, "c": 6.82}, "sites": [["Rb", "1a", 0, 0, 0], ["Ag", "1d", "1/3", "2/3", 0.5], ["Pt", "1f", "2/3", "1/3", 0.5], ["Cl", "6l", 0.3892, 0.0446, 0.6976]], "relaxed_in": "r²SCAN+rVV10", "starting_structure": "a calculated one from the Alexandria database"}, "values": {"filled_shells": {"Rb 4p": {"electrons_per_atom": 6.0, "centre_eV": -9.71, "lower_mark_eV": -9.8, "upper_mark_eV": -9.7}, "Ag 4d": {"electrons_per_atom": 9.9, "centre_eV": -1.44, "lower_mark_eV": -3.0, "upper_mark_eV": -0.1}, "Pt 5d": {"electrons_per_atom": 8.0, "centre_eV": -4.19, "lower_mark_eV": -5.8, "upper_mark_eV": -1.1}, "Cl 3p": {"electrons_per_atom": 5.4, "centre_eV": -2.67, "lower_mark_eV": -5.4, "upper_mark_eV": -0.9}}, "shares_within_0.3_eV_of_the_valence_band_top_percent": {"Ag 4d": 51, "Cl 3p": 45, "Pt 5d": 2, "the rest": 2}, "shares_within_0.3_eV_of_the_conduction_band_bottom_percent": {"Cl 3p": 54, "Pt 5d": 39, "Ag 4d": 1, "the rest": 7}, "shares_of_the_highest_filled_state_percent": {"Cl 3p": 48, "Ag 4d": 47, "Pt 5d": 3, "the rest": 1}, "shares_of_the_lowest_empty_state_percent": {"Cl 3p": 53, "Pt 5d": 40, "the rest": 7}}, "ground_state": {"method": "r²SCAN+rVV10", "program": "our DFT code", "energy_above_hull_meV_per_atom": 87, "magnetic_order": "none"}, "notes_on_the_results": {"notes": ["The highest energy at which Rb 4p holds most of the states is −9.62 eV, and the next band begins 3.80 eV above that."]}, "run_times": {"this_property": ["Our DFT code, r²SCAN+rVV10 single point with density of states (9 atoms, 100 k-points, 800-point k-mesh for the density of states): 27 s on 16 vCPUs (Intel Xeon)."]}}